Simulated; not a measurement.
{"formula": "Ni2Al3", "space_group": "P-3m1", "property": "Bader charges", "method": {"name": "r²SCAN, with Bader's analysis of the density", "program": "our DFT code", "known_error": "In our tests on over 100 crystals, our DFT code's and VASP's mean charges of an element differed by 0.01 e in the median, and by about 0.3 e at most, in perchlorates, where our DFT code's match a calculation with all the electrons."}, "notes": ["Sites are numbered by element in the order of the structure's list, and are given only where an element's atoms differ by 0.05 e or more.", "A Bader charge is not an oxidation state: in a salt it's usually smaller, and in an alloy it also counts how the atoms share the space.", "Our own script averages the atoms' charges, and gives any maximum of the density on a bond between two like atoms of a non-metal or metalloid to those atoms.", "Electrons between the atoms, as in an electride, count as an atom's unless the density has a maximum there."], "structure": {"cell": {"a": 4.007, "c": 4.861}, "sites": [["Ni", "2d", "1/3", "2/3", 0.1463], ["Al", "1a", 0, 0, 0], ["Al", "2d", "1/3", "2/3", 0.6483]], "relaxed_in": "r²SCAN", "starting_structure": "a calculated one from the Materials Project"}, "values": {"mean_charges_e": {"Ni": -2.67, "Al": 1.78}, "charges_of_unlike_sites_e": {"Al1": 1.84, "Al2": 1.75}, "mean_basin_volumes_Å3": {"Ni": 22.9, "Al": 7.2}}, "ground_state": {"method": "r²SCAN", "program": "our DFT code", "energy_above_hull_meV_per_atom": 0, "magnetic_order": "none"}, "run_times": {"this_property": ["Our DFT code, r²SCAN single point with Bader charges (5 atoms, 1,470 k-points): 16 s on 4 vCPUs (AMD EPYC)."]}}